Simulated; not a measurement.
{"material": "amorphous Tm₀.₅Zn₀.₅O₀.₉₁N₀.₂₃ on 4H-SiC", "family": "amorphous insulators on GaN and silicon carbide", "design": {"channel": "4H-SiC", "host": "Tm", "guest": "Zn", "share": 0.5, "nitrogen": 0.2}, "what": "one cell of amorphous Tm₀.₅Zn₀.₅O₀.₉₁N₀.₂₃", "formula": "Tm27Zn27N13O48", "method": "Quenched from the melt with the learned potential PET-MAD, which also gave the vibrations, and relaxed with its cell in r²SCAN (our DFT code). The gap with vibrations is from one snapshot, so its difference from the gap at rest is noisy. A gap is at Γ. It passes over one filled level for every 20 anions, and up to as many empty ones that are spread over fewer than ten atoms. The optical permittivity is from r²SCAN in VASP.", "check_against_measurements": {"summary": "Barriers for holes were compared with 18 photoemission values from three groups, mostly of simple oxides on GaN. A change of insulator within one group's values was 0.63 eV off, against 1.03 eV for predicting no change, but among the metal oxides alone it was hardly better than predicting no change. Barriers for electrons failed the same check (1.6 eV off, no better than no change), and oxynitrides, the interface's own dipole and the other properties are unchecked.", "properties": {"barrier for holes": {"bar": "missed, with an error in a change of 0.63 eV, where 0.5 was allowed and predicting no change gives 1.03", "least_change_taken_as_resolved": "0.65 eV"}}, "failed": {"barrier for electrons": "an error in a change of 1.63 eV, against a bar of 0.50 and 1.60 for predicting no change"}}, "known_limit": "Against 12 measured cases on GaN and SiC, ten of this method's conduction edges were within about 0.8 eV, as often high as low. MgO's was about 3 eV too low, and that of an oxide of Al and Ti 1.5 eV too high. So a change in the barrier for electrons between insulators was no better than predicting none. Where our DFT code holds a lanthanide's 4f shell in the core, it uses pslibrary's PAW files with an added f projector. That projector was set by agreement with VASP, so a repeat in VASP isn't wholly independent.", "caveats": ["The learned potential treated Tm as Lu. DFT has Tm with its 4f shell in the core, so the edges leave out any 4f levels.", "By our own rule, a cell is partly crystallised if its cations' strongest Bragg peak is over half a perfect crystal's. Glassy ones have 0.15 to 0.4 of it, and some lie between.", "The hybrid's gaps of these glasses can miss those of real films by about 2 eV either way. Silica's is 9.9 eV against a measured 8.9 (Afanas'ev and Stesmans, 2000), and MgO's barriers on GaN are 2.3 eV for holes and 0.1 for electrons, against a measured 1.2 and 2.8 (Supardan and colleagues, 2019)."], "quench_ps": 14.7, "partly_crystallised": false, "density_g_cm3": 7.77, "optical_permittivity_zz": 4.673, "gap_ev": {"r2scan": 1.935, "hse06": 2.84, "dielectric_dependent_pbe0": 3.272, "dielectric_dependent_pbe0_with_vibrations": 3.044}, "cations": {"Tm": {"anions_around": 5.815, "median_bond_angstrom": 2.243}, "Zn": {"anions_around": 3.667, "median_bond_angstrom": 2.0}}, "largest_force_left_ev_angstrom": 0.021, "structure_from_learned_potential": {"lattice_angstrom": [[11.546, 0.0, 0.0], [0.0, 11.546, 0.0], [0.0, 0.0, 11.546]], "sites_fractional": [["N", 0.3189, 0.6526, 0.9572], ["O", 0.5975, 0.7957, 0.2014], ["Zn", 0.4605, 0.7057, 0.1133], ["O", 0.9228, 0.9561, 0.3646], ["Tm", 0.2655, 0.8594, 0.9324], ["Tm", 0.3496, 0.0342, 0.5074], ["Tm", 0.1978, 0.9476, 0.1919], ["Tm", 0.6278, 0.4861, 0.0773], ["O", 0.8172, 0.1099, 0.1051], ["Zn", 0.8063, 0.5348, 0.8378], ["O", 0.1523, 0.0635, 0.5547], ["Tm", 0.8427, 0.2915, 0.0417], ["Zn", 0.962, 0.5872, 0.9995], ["O", 0.0555, 0.0614, 0.1536], ["Tm", 0.9707, 0.8319, 0.9555], ["Zn", 0.8803, 0.5828, 0.4639], ["Tm", 0.0951, 0.9103, 0.4715], ["O", 0.8007, 0.7623, 0.6531], ["O", 0.1434, 0.8189, 0.3134], ["Tm", 0.3102, 0.205, 0.7829], ["O", 0.7351, 0.9643, 0.5312], ["Tm", 0.9938, 0.7143, 0.7012], ["Zn", 0.5731, 0.2437, 0.9593], ["Tm", 0.3753, 0.4451, 0.3053], ["O", 0.4503, 0.2719, 0.3689], ["O", 0.7777, 0.6899, 0.3834], ["Tm", 0.4408, 0.3405, 0.5585], ["Zn", 0.5517, 0.9458, 0.2467], ["O", 0.2863, 0.4061, 0.4728], ["O", 0.4916, 0.5578, 0.2032], ["N", 0.1066, 0.5464, 0.7024], ["O", 0.1155, 0.7883, 0.8223], ["O", 0.1797, 0.0683, 0.8371], ["Tm", 0.3867, 0.796, 0.6439], ["O", 0.23, 0.2881, 0.9315], ["O", 0.9891, 0.2406, 0.9396], ["N", 0.0094, 0.6955, 0.4874], ["O", 0.8387, 0.8677, 0.0815], ["O", 0.1248, 0.8192, 0.0599], ["Tm", 0.6674, 0.8278, 0.022], ["Zn", 0.007, 0.1922, 0.2381], ["Zn", 0.5827, 0.8984, 0.498], ["Zn", 0.6737, 0.1617, 0.1953], ["Zn", 0.167, 0.6274, 0.8608], ["N", 0.0121, 0.6063, 0.1787], ["O", 0.3399, 0.1934, 0.5949], ["O", 0.6944, 0.9441, 0.8641], ["N", 0.5035, 0.7534, 0.4528], ["Zn", 0.5265, 0.449, 0.7921], ["O", 0.0649, 0.4147, 0.4874], ["Zn", 0.0918, 0.4315, 0.1363], ["Tm", 0.6144, 0.649, 0.3243], ["Zn", 0.8028, 0.0608, 0.943], ["O", 0.4654, 0.1342, 0.8776], ["O", 0.2668, 0.6066, 0.3385], ["O", 0.5976, 0.6595, 0.9978], ["O", 0.4817, 0.8787, 0.9731], ["O", 0.2656, 0.4392, 0.1574], ["Zn", 0.4388, 0.0426, 0.0314], ["Tm", 0.1706, 0.5634, 0.4988], ["O", 0.8964, 0.3954, 0.7629], ["Zn", 0.0239, 0.6951, 0.3162], ["O", 0.7184, 0.4995, 0.2472], ["Tm", 0.0675, 0.3753, 0.841], ["O", 0.009, 0.1963, 0.4092], ["O", 0.3413, 0.9016, 0.7783], ["N", 0.6694, 0.501, 0.73], ["O", 0.7301, 0.2117, 0.8829], ["Zn", 0.9646, 0.4441, 0.6193], ["O", 0.6176, 0.2732, 0.5904], ["N", 0.8292, 0.4288, 0.4907], ["O", 0.5013, 0.4084, 0.9599], ["Tm", 0.0483, 0.0736, 0.7139], ["Tm", 0.5145, 0.9649, 0.8063], ["O", 0.3332, 0.7955, 0.1762], ["O", 0.4856, 0.9618, 0.6222], ["Tm", 0.8511, 0.1068, 0.4597], ["O", 0.2751, 0.0186, 0.0422], ["N", 0.7341, 0.202, 0.3494], ["O", 0.2709, 0.86, 0.5124], ["Zn", 0.731, 0.3659, 0.3447], ["Tm", 0.1353, 0.1421, 0.9938], ["Tm", 0.8059, 0.9451, 0.7116], ["Zn", 0.6785, 0.4498, 0.5649], ["Tm", 0.7632, 0.2737, 0.717], ["Tm", 0.1942, 0.6577, 0.1288], ["Tm", 0.3317, 0.7733, 0.3581], ["O", 0.5378, 0.7527, 0.7518], ["O", 0.1211, 0.2581, 0.6976], ["N", 0.1154, 0.5085, 0.9774], ["Zn", 0.2658, 0.4935, 0.7086], ["Tm", 0.1627, 0.2544, 0.5187], ["O", 0.2818, 0.0437, 0.3291], ["N", 0.9586, 0.3484, 0.2015], ["Tm", 0.844, 0.823, 0.4769], ["N", 0.8947, 0.6796, 0.871], ["N", 0.528, 0.0849, 0.1603], ["Zn", 0.4653, 0.6074, 0.5227], ["Zn", 0.4164, 0.1363, 0.2749], ["O", 0.8628, 0.1315, 0.6525], ["Tm", 0.3174, 0.4465, 0.9785], ["Zn", 0.675, 0.6698, 0.709], ["O", 0.9312, 0.9852, 0.8511], ["O", 0.5433, 0.4848, 0.454], ["Zn", 0.8964, 0.9797, 0.1906], ["Zn", 0.5932, 0.1797, 0.4359], ["O", 0.9761, 0.9069, 0.6192], ["O", 0.3244, 0.6207, 0.6043], ["Zn", 0.8747, 0.5162, 0.1993], ["Zn", 0.9508, 0.3616, 0.376], ["Zn", 0.4661, 0.693, 0.8881], ["O", 0.6587, 0.3025, 0.0964], ["O", 0.5151, 0.0255, 0.4004], ["O", 0.8109, 0.4777, 0.0092], ["N", 0.3811, 0.3881, 0.7442]]}, "structure_after_r2scan": {"lattice_angstrom": [[11.588, -0.061, -0.225], [-0.061, 11.542, 0.012], [-0.225, 0.012, 11.632]], "sites_fractional": [["N", 0.3225, 0.6573, 0.9701], ["O", 0.5928, 0.7958, 0.2014], ["Zn", 0.4488, 0.7057, 0.1101], ["O", 0.9216, 0.9548, 0.3627], ["Tm", 0.2559, 0.8849, 0.9227], ["Tm", 0.3519, 0.034, 0.5071], ["Tm", 0.202, 0.9545, 0.1965], ["Tm", 0.628, 0.4878, 0.0743], ["O", 0.8163, 0.1092, 0.1043], ["Zn", 0.8055, 0.5344, 0.8349], ["O", 0.1501, 0.0585, 0.5577], ["Tm", 0.8439, 0.2907, 0.0392], ["Zn", 0.9645, 0.5846, 0.9981], ["O", 0.0568, 0.0658, 0.1533], ["Tm", 0.9671, 0.8328, 0.9552], ["Zn", 0.8828, 0.5831, 0.4596], ["Tm", 0.0934, 0.9039, 0.4719], ["O", 0.7979, 0.7607, 0.6499], ["O", 0.1434, 0.8197, 0.3105], ["Tm", 0.3084, 0.2089, 0.7818], ["O", 0.7362, 0.9645, 0.5264], ["Tm", 0.9953, 0.7127, 0.7022], ["Zn", 0.5747, 0.2458, 0.9545], ["Tm", 0.3734, 0.4392, 0.3084], ["O", 0.4521, 0.2707, 0.3723], ["O", 0.7748, 0.6863, 0.3806], ["Tm", 0.4431, 0.3378, 0.5578], ["Zn", 0.5455, 0.9447, 0.2481], ["O", 0.2843, 0.3999, 0.4696], ["O", 0.4839, 0.553, 0.1964], ["N", 0.1137, 0.5484, 0.7057], ["O", 0.1132, 0.791, 0.8251], ["O", 0.1778, 0.0604, 0.8468], ["Tm", 0.3883, 0.7939, 0.6439], ["O", 0.231, 0.2929, 0.9267], ["O", 0.9903, 0.2461, 0.9394], ["N", 0.0111, 0.6978, 0.4835], ["O", 0.8388, 0.868, 0.0789], ["O", 0.1264, 0.8316, 0.0575], ["Tm", 0.6611, 0.8303, 0.0267], ["Zn", 0.0072, 0.1932, 0.2387], ["Zn", 0.583, 0.8968, 0.4972], ["Zn", 0.674, 0.1642, 0.1943], ["Zn", 0.1734, 0.6292, 0.8654], ["N", 0.0121, 0.6075, 0.1759], ["O", 0.3402, 0.191, 0.5969], ["O", 0.6947, 0.941, 0.8619], ["N", 0.5062, 0.75, 0.4547], ["Zn", 0.5257, 0.4512, 0.7934], ["O", 0.0639, 0.41, 0.4939], ["Zn", 0.0937, 0.4347, 0.1424], ["Tm", 0.6097, 0.6455, 0.3212], ["Zn", 0.8024, 0.0567, 0.9431], ["O", 0.4642, 0.136, 0.877], ["O", 0.2602, 0.5986, 0.3322], ["O", 0.5984, 0.6611, 0.9984], ["O", 0.4803, 0.8857, 0.9716], ["O", 0.2649, 0.4001, 0.1649], ["Zn", 0.4427, 0.0476, 0.0309], ["Tm", 0.1741, 0.5559, 0.4969], ["O", 0.8979, 0.3975, 0.7595], ["Zn", 0.0218, 0.6954, 0.3141], ["O", 0.7178, 0.5001, 0.2442], ["Tm", 0.0716, 0.3789, 0.8391], ["O", 0.0079, 0.1964, 0.4074], ["O", 0.3413, 0.9033, 0.7722], ["N", 0.6666, 0.5023, 0.7269], ["O", 0.7302, 0.209, 0.8806], ["Zn", 0.9615, 0.4391, 0.616], ["O", 0.6213, 0.2715, 0.5896], ["N", 0.8287, 0.4299, 0.4895], ["O", 0.4984, 0.4087, 0.9575], ["Tm", 0.0482, 0.0688, 0.7131], ["Tm", 0.515, 0.9683, 0.8063], ["O", 0.3347, 0.8031, 0.1867], ["O", 0.4916, 0.9574, 0.6224], ["Tm", 0.8525, 0.1052, 0.4583], ["O", 0.2784, 0.0297, 0.0504], ["N", 0.7341, 0.2036, 0.3498], ["O", 0.2729, 0.8603, 0.5095], ["Zn", 0.7292, 0.3677, 0.3445], ["Tm", 0.1367, 0.1488, 0.9971], ["Tm", 0.8026, 0.943, 0.7083], ["Zn", 0.6816, 0.4501, 0.5644], ["Tm", 0.7668, 0.2693, 0.7168], ["Tm", 0.1891, 0.6731, 0.1276], ["Tm", 0.3294, 0.7638, 0.3628], ["O", 0.5361, 0.7518, 0.7585], ["O", 0.1232, 0.2523, 0.6997], ["N", 0.1208, 0.5109, 0.984], ["Zn", 0.2722, 0.4978, 0.7134], ["Tm", 0.1628, 0.2494, 0.5188], ["O", 0.2768, 0.0593, 0.3339], ["N", 0.9586, 0.3497, 0.2031], ["Tm", 0.8404, 0.8216, 0.475], ["N", 0.8982, 0.6756, 0.867], ["N", 0.5267, 0.0866, 0.1656], ["Zn", 0.4815, 0.6069, 0.5339], ["Zn", 0.4154, 0.1375, 0.2746], ["O", 0.8655, 0.1291, 0.6514], ["Tm", 0.3173, 0.445, 0.9973], ["Zn", 0.6737, 0.673, 0.7139], ["O", 0.929, 0.985, 0.8496], ["O", 0.5423, 0.4845, 0.451], ["Zn", 0.8972, 0.9802, 0.1903], ["Zn", 0.595, 0.1799, 0.4336], ["O", 0.9737, 0.9041, 0.6192], ["O", 0.3311, 0.6174, 0.5968], ["Zn", 0.8745, 0.5137, 0.1951], ["Zn", 0.9494, 0.3615, 0.3754], ["Zn", 0.4614, 0.697, 0.8914], ["O", 0.6625, 0.3023, 0.0903], ["O", 0.5117, 0.0237, 0.4011], ["O", 0.81, 0.4774, 0.0079], ["N", 0.3834, 0.386, 0.7362]]}, "run_times": ["r²SCAN and HSE06 on the channel's crystal in our DFT code (8 atoms): 8 s on 16 vCPUs (Intel Xeon).", "melt, quench and vibrations of the glass with PET-MAD, 6 runs (115 atoms): 1,995 to 2,146 s each on 4 vCPUs (AMD EPYC).", "r²SCAN relaxation of the glass in our DFT code, 6 runs (115 atoms): 164 to 689 s each on 16 vCPUs (AMD EPYC, Intel Xeon).", "levels of the glass in our DFT code, once with HSE06 and twice with dielectric-dependent PBE0, 6 runs (115 atoms): 320 to 669 s each on 16 vCPUs (AMD EPYC, Intel Xeon).", "melt and quench of the insulator on the channel with PET-MAD, 10 runs (290 atoms): 926 to 1,637 s each on 16 vCPUs (AMD EPYC).", "r²SCAN relaxation of the stack in our DFT code, 10 runs (386 atoms): 389 to 880 s each on 16 vCPUs (AMD EPYC, Intel Xeon)."]}